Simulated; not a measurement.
{"formula": "CrNi9Zn2", "space_group": "P4/mmm", "property": "magnetocrystalline anisotropy and orbital moments", "method": {"name": "r²SCAN with spin–orbit coupling, in the projected form, by second variation, summed by tetrahedra", "program": "dft", "known_error": "On 20 ferromagnetic metals in our tests, given their measured structures and orders, it had the measured easy direction for 16 and the anisotropy constant within a factor of two for 10, but another order can reverse its sign. r²SCAN has no unique form for spins that can tilt. On 60 random magnets with small cells, in the DFT code but with smearing, older PAW data and coarser k-meshes, the spin–orbit part in its multicollinear form, which we trust less, differed from the projected form's by a median of 21%, and had the other sign for 6. In the projected form, second variation came within 10% of self-consistent runs for 56 of the 58 of those that had both."}, "notes": ["The anisotropy is for 0 K, and includes the dipolar energy. We haven't tested the orbital moments against measurements.", "The remaining notes are on the crystal's structure and ground state.", "r²SCAN puts the magnetic metals Cr, Fe and Co too low in energy beside many of their compounds, so one that has been made can seem unstable, most of all where that element is among its competing phases.", "r²SCAN can give a metal moments that are too large, or that the real one lacks, and can choose the wrong order."], "caution": "Some of these results are doubtful; see the notes after them.", "structure": {"cell": {"a": 3.523, "c": 10.604}, "sites": [["Cr", "1a", 0, 0, 0], ["Ni", "1c", 0.5, 0.5, 0], ["Ni", "2e", 0, 0.5, 0.5], ["Ni", "2h", 0.5, 0.5, 0.3327], ["Ni", "4i", 0, 0.5, 0.1648], ["Zn", "2g", 0, 0, 0.3341]], "relaxed_in": "r²SCAN", "starting_structure": "a calculated one from the Alexandria database"}, "values": {"anisotropy_constant_MJ_per_m3": -0.094, "anisotropy_energy_meV_per_magnetic_atom": -0.015, "easy_plane_at_right_angles_to": "c", "direction_is_clear_of_the_k_point_error": true, "spin_magnetisation_T": 0.08, "orbital_moments_μB": {"spins along c": {"Cr": 0.01, "Ni1": 0.031, "Ni2": 0.032, "Ni3": 0.035, "Ni4": 0.03}, "spins along a": {"Cr": 0.002, "Ni1": 0.024, "Ni2": 0.035, "Ni3": 0.034, "Ni4": 0.027}}}, "ground_state": {"method": "r²SCAN", "program": "dft", "energy_above_hull_meV_per_atom": 6, "magnetic_order": "ferrimagnetic"}, "notes_on_the_results": {"notes": ["In the calculated order, spins are parallel out to 3.55 Å, and opposed in all of the Cr–Ni3 pairs at 4.32 Å and in none of the Ni2–Ni3 pairs at 4.32 Å. That leaves out the Ni atoms with smaller moments. An element's sites are numbered as they come in the structure. The real crystal's pattern can be another.", "Spin–orbit coupling is added to the collinear state by second variation. In r²SCAN the spin moments within atomic spheres are Cr −2.35, Ni1 0.20, Ni2 0.57, Ni3 0.50, Ni4 0.38 μB. The magnetic atoms are taken to be those of Cr, Ni2 and Ni3.", "The spins lie in the plane at right angles to c. Along c they cost 0.0155 meV per magnetic atom more, so K = −0.094 MJ/m³, to within about 0.028 from the k-points and how they are summed.", "In meV per magnetic atom, the energy along a less that along c is made of +0.0021 from spin–orbit coupling in second variation with smearing, −0.0069 from removing the smearing and −0.0107 from the dipolar fields between the atoms (without a sample's shape). Half the change in each element's spin–orbit energy is Cr −0.0127, Ni +0.0132, Zn +0.0000. That splits what two elements cause together equally between them, and would add up to the first part if second order were exact. The shares leave out what removing the smearing adds, so they are at best a rough guide to which element causes the anisotropy.", "Orbital moments are means over a site's atoms, projected on orthogonalised (Löwdin) atomic orbitals, in second variation, and positive where parallel to the atom's spin.", "The anisotropy field 2|K|/M would be 2.80 T, but no field, magnetic hardness or energy product is given as a value where μ₀M is under 0.2 T.", "The elements' parts nearly cancel, so second variation may be far off a self-consistent result.", "The dipolar part is summed over the spin density of the run without spin–orbit coupling. It leaves out each atom's field on itself, taking an atom to be all the points that lie nearest to it. With touching spheres as the atoms, it would be −0.0106 meV per magnetic atom, in place of −0.0107.", "In its projected form, r²SCAN sees the spin density only along the direction that is being tested, so a tilt of the spins away from that direction has no exchange field.", "By the DFT code's own check, second variation's spin–orbit part may be off even in sign, through terms of higher order in the coupling or too coarse a k-mesh.", "The finest k-mesh has 2,304 points. The directions' energies are summed on it by tetrahedra, which have no smearing but converge more slowly with the k-mesh. The density, the spin and orbital moments and the elements' shares have a Gaussian smearing of 0.1 eV. The PAW data and the cutoff, of 528 eV, are the defaults of the DFT code."]}, "run_times": {"this_property": ["r²SCAN single point (12 atoms, 288 k-points, spin-polarised): 65 s on 4 vCPUs (Intel Xeon).", "NumPy and SciPy, dipolar sum over the spin density: 12 s on 4 vCPUs (Intel Xeon).", "r²SCAN single point with force-theorem magnetic anisotropy, continued from the converged state (12 atoms, 288 k-points, 2,304-point k-mesh for the non-self-consistent bands, spin-polarised): 8.8 min on 4 vCPUs (Intel Xeon).", "Together these used 40 vCPU-minutes."]}}